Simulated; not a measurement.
{"title": "Ga(CH₃)₂* → GaCH₃* + CH₃*, at two bonded surface atoms (Al–H and N–Ga(CH₃)₂) on AlN(10-10)", "sort": "decomposition of an adsorbed fragment", "process": "epitaxy on AlN from the vapour, or its doping, pretreatment or contamination", "equation": "Ga(CH₃)₂* → GaCH₃* + CH₃*", "surface": "AlN(10-10): the unreconstructed m-plane. It is clean but for the reacting site. The site is two bonded surface atoms (Al and N), of which the first bears H and the second Ga(CH₃)₂. In the equation, * marks a group on the surface.", "series": [{"series": "decomposition of an adsorbed fragment, as the crystal changes (reaction: Ga(CH₃)₂* → GaCH₃* + CH₃*; face: (10-10); cover of the other sites: none; site: two bonded surface atoms; group's atom: the anion; other atom's group: H)", "what_changes": "the crystal", "here": "AlN, at two bonded surface atoms (Al–H and N–Ga(CH₃)₂)"}, {"series": "decomposition of an adsorbed fragment, as the reaction changes (crystal: AlN; face: (10-10); cover of the other sites: none; site: two bonded surface atoms; group's atom: the anion; other atom's group: H)", "what_changes": "the reaction", "here": "Ga(CH₃)₂* → GaCH₃* + CH₃*, at two bonded surface atoms (Al–H and N–Ga(CH₃)₂)"}], "method": {"slab": "The slab has 6 atomic layers, and was built at the bulk's r²SCAN+rVV10 lattice constants. Its lowest two layers are held, as is the underside's ending of H. The top's reconstruction and cover were chosen, and weren't tested against others. For this record DFT relaxed all but the 48 held atoms of the slab's 122 (Al₄₈GaC₂H₂₃N₄₈), in a periodic cell of 12.42 by 9.95 Å at 90° (1.23 nm²) that is 25 Å high.", "dft": "Plane-wave PAW DFT in our DFT code, with a cutoff of 510 eV (around which the plane waves fade out), a 2×2 mesh of k-points shifted from Γ by 0.5 and 0.5 of a step, Gaussian smearing of 0.02 eV and a dipole correction. Structures were converged on r²SCAN+rVV10's own forces, to 0.03 eV/Å unless a doubt says otherwise, by our optimiser, in which a learned potential only chooses the next point. Each energy is then a single point with a search for lower electronic states, magnetic ones included. The values in HSE06-D3(BJ), rev-vdW-DF2, RPBE and ωB97M-V are such single points on r²SCAN+rVV10's structures, and not those methods' own minima or saddles. RPBE has no dispersion term, so can put a state that dispersion binds, as it does a large adsorbed molecule, far too high.", "search": "Paths were searched with the potential PET-MAD (PET-MAD-S 1.6, learned from r²SCAN without spin), with D3(BJ) added. From 12 choices of reacting atoms it relaxed 101 poses with the bonds half made, tried to climb from 18 of them to saddles, and drove the bonds from 10 other starts, and found 10 paths, repeats included. The choices were of these sorts: the group's CH₃ moves to a surface Al atom that is three or more bonds from its site, and its Ga atom bonds to a surface N atom that is two bonds from its site; the group's CH₃ moves to a surface Al atom that is three or more bonds from its site, and its Ga atom bonds to a surface Al atom that is three or more bonds from its site; the group's CH₃ moves to a surface N atom that is two bonds from its site, and its Ga atom bonds to a surface Al atom that is three or more bonds from its site; the group's CH₃ moves to a surface N atom that is two bonds from its site, and its Ga atom bonds to a surface N atom that is two bonds from its site. 4 of the lowest paths were then tried in DFT. The record gives one that runs downhill from the gas if there is one, and otherwise the lowest, preferring those without side reactions. Each saddle has a negative curvature in DFT, and was followed down on both sides. A lower path, or another reaction altogether, may exist.", "zero_point_terms": "They are harmonic, from the vibrations of 19 atoms at and around the reacting bonds, with all the others held. Each is for r²SCAN+rVV10's own states, and needn't suit a method whose value is between others.", "warnings": "The optimiser's points go through the program's interface for dynamics, which can warn of a trajectory's energy whenever the search jumps to an unrelated structure. A real change of electronic state at a given structure shows against its single point, and is then listed as a doubt."}, "known_errors": ["This sort of step missed our check against measurements. Against a barrier that we estimated from the measured lifetime of SiH₃ on Si(001) and an assumed prefactor, with zero-point terms added and the lowest of our mechanisms, r²SCAN+rVV10 was 0.34 eV too low (36% of its size). On the same structures the error was 0.34 eV (37%) in HSE06-D3(BJ), 0.53 eV (56%) in rev-vdW-DF2, 0.40 eV (43%) in RPBE.", "In 94 random steps of this kind, a second search with two to four times the tries found a path more than 0.1 eV lower, or one with no barrier, in 6, where barriers averaged 1.0 eV. Six slower ones hadn't ended, and neither search can find a mechanism that wasn't among its routes.", "On our structures, mostly of non-metals, VASP's single points repeated 133 of r²SCAN+rVV10's barriers to 0.008 eV on average (1% of their mean size), and 159 reaction energies to 0.012 eV (1%). A finer k-mesh moved such values by under 0.01 eV on average (under 1%), and by 0.17 eV at most.", "Energies are electronic ones, extrapolated to no smearing, with no zero-point, thermal or entropy terms and no spin–orbit coupling. They hold for this slab and coverage, and the slab's size wasn't varied for this case."], "reacting_bonds": {"site_and_mechanism": "the group's CH₃ moves to a surface Al atom that is three or more bonds from its site, and its Ga atom bonds to a surface N atom that is two bonds from its site", "bonds_to_form": ["C115–Al10", "Ga114–N7"], "bonds_to_break": ["Ga114–C115"]}, "outcome": "One saddle was found on the path.", "values": [{"quantity": "barrier", "definition": "The energy of the saddle less that of the surface before the step.", "eV": {"r²SCAN+rVV10": 0.23, "HSE06-D3(BJ)": 0.28, "rev-vdW-DF2": 0.21, "RPBE": 0.28, "ωB97M-V": 0.26}, "agreement": "The slab's 4 methods with dispersion span 0.07 eV, or 30% of r²SCAN+rVV10's value.", "zero_point_term_to_add_eV": {"r²SCAN+rVV10": -0.04}}, {"quantity": "reverse barrier", "definition": "The energy of the saddle less that of the path's end.", "eV": {"r²SCAN+rVV10": 0.26, "HSE06-D3(BJ)": 0.3, "rev-vdW-DF2": 0.22, "RPBE": 0.26, "ωB97M-V": 0.27}, "agreement": "The slab's 4 methods with dispersion span 0.08 eV, or 31% of r²SCAN+rVV10's value.", "zero_point_term_to_add_eV": {"r²SCAN+rVV10": -0.01}}, {"quantity": "reaction energy", "definition": "The energy of the path's end less that of the surface before the step. It's negative where the step releases energy. The product is the minimum in which this path ends, and may not be the lowest.", "eV": {"r²SCAN+rVV10": -0.03, "HSE06-D3(BJ)": -0.02, "rev-vdW-DF2": 0.0, "RPBE": 0.02, "ωB97M-V": -0.01}, "agreement": "The slab's 4 methods with dispersion span 0.03 eV.", "zero_point_term_to_add_eV": {"r²SCAN+rVV10": -0.03}}, {"quantity": "reaction energy to the lowest product found", "definition": "The same equation's energy, to the lowest product of a separate search over sites and conformers, which a learned potential proposed and DFT relaxed. No path to that product was calculated. This case's series take this value. Its route or site, before it relaxed: the group's CH₃ moves to a surface Al atom that is three or more bonds from its site, and its Ga atom bonds to a surface N atom that is two bonds from its site. In it Al1 is bonded to N21, N22, N5 and C115; N5 is bonded to Al26, Al25, Al1 and Ga114; Ga114 is bonded to H113, C119, N6 and N5; C115 is bonded to H117, H118, H116 and Al1.", "eV": {"r²SCAN+rVV10": -0.2, "HSE06-D3(BJ)": -0.22, "rev-vdW-DF2": -0.17, "RPBE": -0.12, "ωB97M-V": -0.21}, "agreement": "The slab's 4 methods with dispersion agree on the sign, and span 0.05 eV, or 25% of r²SCAN+rVV10's value. RPBE, without dispersion, has the same sign as r²SCAN+rVV10."}], "rate_constants": {"about": "log₁₀ of rates in s⁻¹ over one saddle at one site, by harmonic transition-state theory. Each takes its method's energies, and r²SCAN+rVV10's quantum vibrations of the atoms that the zero-point terms cover, with those under 50 cm⁻¹ raised to that. The spread is that of the methods with dispersion. It isn't the whole error, since tunnelling, other paths, anharmonic motion and the other atoms' entropy are left out. None is given where a barrier is too low for the theory, or from a molecule that the method binds by under 3kT. They haven't been checked against measurements, and aren't rates of growth or etching.", "tables": [{"of": "From the surface before the step over the saddle.", "rates": [{"celsius": 1100, "log10_per_second": {"r²SCAN+rVV10": 11.5, "HSE06-D3(BJ)": 11.3, "rev-vdW-DF2": 11.5, "RPBE": 11.3, "ωB97M-V": 11.4}, "spread_in_decades": 0.2}, {"celsius": 1350, "log10_per_second": {"r²SCAN+rVV10": 11.6, "HSE06-D3(BJ)": 11.4, "rev-vdW-DF2": 11.6, "RPBE": 11.4, "ωB97M-V": 11.5}, "spread_in_decades": 0.2}, {"celsius": 1600, "log10_per_second": {"r²SCAN+rVV10": 11.7, "HSE06-D3(BJ)": 11.5, "rev-vdW-DF2": 11.7, "RPBE": 11.5, "ωB97M-V": 11.6}, "spread_in_decades": 0.2}]}, {"of": "Backwards from the path's end over the saddle.", "rates": [{"celsius": 1100, "log10_per_second": {"r²SCAN+rVV10": 11.8, "HSE06-D3(BJ)": 11.7, "rev-vdW-DF2": 12.0, "RPBE": 11.8, "ωB97M-V": 11.8}, "spread_in_decades": 0.3}, {"celsius": 1350, "log10_per_second": {"r²SCAN+rVV10": 12.0, "HSE06-D3(BJ)": 11.9, "rev-vdW-DF2": 12.1, "RPBE": 12.0, "ωB97M-V": 11.9}, "spread_in_decades": 0.2}, {"celsius": 1600, "log10_per_second": {"r²SCAN+rVV10": 12.1, "HSE06-D3(BJ)": 12.0, "rev-vdW-DF2": 12.2, "RPBE": 12.1, "ωB97M-V": 12.0}, "spread_in_decades": 0.2}]}]}, "states": {"about": "All of these are r²SCAN+rVV10's, unless a key names another method. An atom's number is its place in the cell, and a bonded neighbour is any atom within about 1.3 times the sum of the covalent radii, which at a saddle can be a mere contact. Energies count from the surface before the step, with any arriving gas far away. An imaginary wavenumber is from DFT's curvature along a direction that the optimiser's model gave, so its size is a lower limit. A slab's gap and edges are those of the whole thin slab at its k-points, surface states and underside included, so they aren't the material's own. Those points omit Γ, so they can overstate even the slab's gap, and serve only to compare states. The dipole is the whole cell's, and is positive where its positive end is on top.", "in_order": [{"state": "the surface before the step", "is": "a minimum", "energy_eV": 0.0, "lengths_Å": {"C115–Al10": 4.78, "Ga114–N7": 3.73, "Ga114–C115": 1.96}, "bonded_neighbours_Å": {"N7": "Al3 1.76, Al27 1.82, Al28 1.83", "Al10": "N14 1.75, N31 1.84, N30 1.84", "Ga114": "H113 1.88, C119 1.96, C115 1.96, N6 2.00", "C115": "H116 1.09, H117 1.09, H118 1.09, Ga114 1.96"}, "bader_charges_e": {"N7": -2.41, "Al10": 2.43, "Ga114": 1.36, "C115": -0.39}, "gap_eV": {"r²SCAN+rVV10": 3.43, "HSE06-D3(BJ)": 4.19}, "band_edges_from_the_vacuum_eV": {"r²SCAN+rVV10": {"highest_filled": -5.98, "lowest_empty": -2.55}, "HSE06-D3(BJ)": {"highest_filled": -6.49, "lowest_empty": -2.29}}, "dipole_e_Å": 0.85}, {"state": "the path's start", "is": "a minimum", "energy_eV": 0.01, "lengths_Å": {"C115–Al10": 2.29, "Ga114–N7": 3.24, "Ga114–C115": 2.07}, "other_bonds_since_the_reactants": "Al10–H118 formed, and H113–Ga114 parted"}, {"state": "the saddle", "is": "a saddle", "energy_eV": 0.23, "lengths_Å": {"C115–Al10": 2.05, "Ga114–N7": 2.75, "Ga114–C115": 2.55}, "angles_deg": {"Ga114–C115–Al10": 94, "C115–Ga114–N7": 119}, "imaginary_wavenumber_per_cm": 102, "bonded_neighbours_Å": {"N7": "Al3 1.80, Al27 1.85, Al28 1.89", "Al10": "N14 1.81, N30 1.92, N31 1.94, C115 2.05", "Ga114": "N6 1.83, C119 1.92", "C115": "H117 1.09, H116 1.10, H118 1.10, Al10 2.05"}, "bader_charges_e": {"N7": -2.39, "Al10": 2.48, "Ga114": 1.43, "C115": -0.74}, "gap_eV": {"r²SCAN+rVV10": 2.84, "HSE06-D3(BJ)": 3.59}, "dipole_e_Å": 1.26, "other_bonds_since_the_reactants": "H113–Ga114 parted"}, {"state": "the path's end", "is": "a minimum", "energy_eV": -0.03, "lengths_Å": {"C115–Al10": 1.98, "Ga114–N7": 2.14, "Ga114–C115": 3.35}, "bonded_neighbours_Å": {"N7": "Al3 1.82, Al27 1.91, Al28 1.96, Ga114 2.14", "Al10": "N14 1.82, N30 1.95, N31 1.99, C115 1.98", "Ga114": "H113 1.79, C119 1.93, N6 1.96, N7 2.14", "C115": "H116 1.09, H117 1.09, H118 1.10, Al10 1.98"}, "bader_charges_e": {"N7": -2.32, "Al10": 2.47, "Ga114": 1.42, "C115": -0.71}, "gap_eV": {"r²SCAN+rVV10": 2.7, "HSE06-D3(BJ)": 3.44}, "dipole_e_Å": 1.01}]}, "structures": {"about": "Positions in Å of the reacting groups and the atoms that hold them, with the vacuum along +z. The slab is periodic in its plane, so two bonded atoms may be printed a cell apart. The minima and saddles are r²SCAN+rVV10's.", "the path's start": "Al3 7.74 2.58 13.52; N6 4.68 4.35 13.75; N7 7.73 4.35 13.75; Al10 4.65 7.54 13.68; N14 4.66 9.31 13.67; Al27 6.24 4.92 12.85; Al28 9.31 4.93 12.98; N30 3.11 6.82 12.88; N31 6.20 6.81 12.89; H113 4.62 2.09 15.40; Ga114 5.04 5.04 15.43; C115 4.41 6.96 15.88; H116 3.56 6.55 16.45; H117 5.16 7.27 16.61; H118 4.00 7.93 15.53; C119 5.83 4.36 17.05", "the saddle": "Al3 7.73 2.56 13.51; N6 4.70 4.33 13.68; N7 7.67 4.33 13.79; Al10 4.66 7.52 13.82; N14 4.66 9.32 13.69; Al27 6.24 4.96 12.79; Al28 9.29 4.93 13.00; N30 3.12 6.83 12.89; N31 6.20 6.83 12.87; H113 4.89 2.36 15.40; Ga114 5.41 4.59 15.35; C115 4.46 6.92 15.77; H116 3.84 6.09 16.15; H117 5.24 7.12 16.50; H118 3.77 7.77 15.89; C119 6.20 4.52 17.09", "the path's end": "Al3 7.73 2.48 13.47; N6 4.74 4.29 13.75; N7 7.61 4.26 13.84; Al10 4.64 7.58 13.89; N14 4.67 9.39 13.67; Al27 6.19 4.98 12.78; Al28 9.27 4.91 13.03; N30 3.13 6.84 12.90; N31 6.19 6.84 12.89; H113 5.59 2.42 15.28; Ga114 6.01 4.16 15.24; C115 4.41 7.06 15.78; H116 4.04 6.06 16.01; H117 5.28 7.25 16.43; H118 3.65 7.77 16.13; C119 6.43 4.72 17.04"}, "run_times": ["relaxations with the learned potential PET-MAD and D3(BJ) (122 atoms): 99 s on 8 vCPUs (Intel Xeon).", "search for the step's paths with the learned potential PET-MAD and D3(BJ) (122 atoms): 2,757 s on 16 vCPUs (Intel Xeon).", "r²SCAN+rVV10 relaxation in our DFT code, with the learned potential PET-MAD choosing the steps, 4 runs (122 atoms): 76 to 155 s each on 16 vCPUs (Intel Xeon).", "r²SCAN+rVV10 single point in our DFT code, with a search for lower electronic states, 7 runs (122 atoms): 80 to 235 s each on 16 vCPUs (AMD EPYC, AMD EPYC 9755, Intel Xeon).", "r²SCAN+rVV10 search for saddles and their ends in our DFT code, with the learned potential PET-MAD choosing the steps (122 atoms): 981 s on 16 vCPUs (AMD EPYC).", "rev-vdW-DF2 single point in our DFT code, with a search for lower electronic states, 2 runs (122 atoms): 120 to 182 s each on 16 vCPUs (Intel Xeon).", "RPBE single point in our DFT code, with a search for lower electronic states, 2 runs (122 atoms): 66 to 139 s each on 16 vCPUs (Intel Xeon, Intel Xeon 6975P-C).", "HSE06-D3(BJ) single point in our DFT code, with a search for lower electronic states, 2 runs (122 atoms): 19 to 41 s each on one H100.", "ωB97M-V single point in our DFT code, with a search for lower electronic states, 2 runs (122 atoms): 44 to 47 s each on one H100.", "rev-vdW-DF2 single points on 2 structures in our DFT code, with a search for lower electronic states (122 atoms): 265 s on 16 vCPUs (Intel Xeon).", "RPBE single points on 2 structures in our DFT code, with a search for lower electronic states (122 atoms): 89 s on 16 vCPUs (AMD EPYC).", "HSE06-D3(BJ) single points on 2 structures in our DFT code, with a search for lower electronic states (122 atoms): 35 s on one H100.", "ωB97M-V single points on 2 structures in our DFT code, with a search for lower electronic states (122 atoms): 144 s on one H100.", "r²SCAN+rVV10 force constants by finite differences in our DFT code, 3 runs (122 atoms): 1,391 to 4,092 s each on 16 vCPUs (Intel Xeon).", "search for the lowest product with the learned potential PET-MAD and D3(BJ) (122 atoms): 338 s on 16 vCPUs (Intel Xeon)."]}